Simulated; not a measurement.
{"formula": "SrAgIn3", "space_group": "Cmcm", "property": "electric field gradients and quadrupole couplings", "method": {"name": "r²SCAN", "program": "dft", "known_error": "In our tests on 74 crystals, 83 quadrupole couplings of various elements lay typically 10% from the measured ones, and within 25% four times in five, though small ones can be far off."}, "notes": ["The gradients are for atoms at rest. Vzz is the tensor's principal value of largest size. A coupling is the size of eQVzz/h, for the isotope's tabulated quadrupole moment Q (Stone, IAEA, INDC(NDS)-0833, 2021). A site's number counts its element's sites in the structure's order.", "Spin–orbit coupling is left out, which can move the gradients at and beside In. In our tests it moved some heavy elements' by next to nothing, and Bi's in Bi₂Se₃ by over half."], "caution": "Some of these results are doubtful; see the notes after them.", "values": {"sites": {"Sr": {"Vzz_1e21_V_per_m2": 2.73, "asymmetry": 0.02, "isotope": "87Sr", "quadrupole_coupling_size_MHz": 20.1, "highest_NQR_line_MHz": 3.35}, "Ag": {"Vzz_1e21_V_per_m2": -4.78, "asymmetry": 0.29}, "In1": {"Vzz_1e21_V_per_m2": -5.59, "asymmetry": 0.18, "Vzz_axis": "along b (towards a neighbouring Ag)", "isotope": "115In", "quadrupole_coupling_size_MHz": 104, "highest_NQR_line_MHz": 17.3}, "In2": {"Vzz_1e21_V_per_m2": -7.15, "asymmetry": 0.04, "Vzz_axis": "at 49° to its shortest bond (to Ag)", "isotope": "115In", "quadrupole_coupling_size_MHz": 133, "highest_NQR_line_MHz": 22.2}}}, "structure": {"cell": {"a": 6.564, "b": 12.453, "c": 6.537}, "sites": [["Sr", "4c", 0, 0.2484, 0.25], ["Ag", "4c", 0, 0.6369, 0.25], ["In", "4c", 0, 0.8541, 0.25], ["In", "8e", 0.2579, 0, 0]], "relaxed_in": "r²SCAN", "starting_structure": "a calculated one from the Alexandria database"}, "ground_state": {"method": "r²SCAN", "program": "dft", "energy_above_hull_meV_per_atom": 0, "magnetic_order": "none"}, "notes_on_the_results": {"notes": ["At In2, a coarser mesh of k-points changes the gradient by 6%.", "By Löwdin's projections, In1's p orbital along the axis of Vzz holds 0.83 electrons, and the two across it 0.75 each on average; In2's p orbital along the axis of Vzz holds 0.83 electrons, and the two across it 0.65 each on average. These counts move charge from anions to cations, so they compare only between sites with like neighbours, and to about 0.03 electron. In our tests an imbalance of under 0.2 electron followed the gradient poorly.", "At Sr and Ag, a coarser mesh of k-points may change the gradient by up to a quarter, or by 0.04 × 10²¹ V/m² where it is small."]}, "run_times": {"this_property": ["r²SCAN single point with electric field gradients, 2 runs (10 atoms): 17 s (720 k-points) and 24 s (1,600 k-points) on 16 vCPUs (AMD EPYC).", "r²SCAN single point (10 atoms, 320 k-points): 43 s on 4 vCPUs (AMD EPYC).", "Together these used 14 vCPU-minutes."]}}